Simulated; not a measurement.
{"formula": "MgScGaO4", "space_group": "Imma", "property": "point defect", "of": {"defect": "N on O's site", "site": ["O", "8i", 0.2435, 0.25, 0.0031]}, "method": {"name": "HSE06 supercell at one k-point, with the atoms held where r²SCAN left them after a search in PBEsol, and corrected for its size", "program": "VASP 6.6.1, with our DFT code for the band gap and the permittivities, and pydefect 0.10.1 for the correction"}, "notes": ["Charges from +1 to −1 were calculated, in a supercell of 84 atoms whose images lie 10.3 Å apart. There, at one mean-value k-point, away from Γ, VASP relaxed eleven defect structures with PBEsol, and then, with r²SCAN, the best at each charge that the defect held. A relaxation stops, often at its first step in the second functional, once it is predicted to gain under 4 meV more in the first or 8 meV in the second, and that gain is counted. One that runs out of steps may have up to 50 meV left. The size correction (after Kumagai and Oba) uses a static permittivity of 11.2 to 12.2 by axis. Of two sites it is on the one that is lowest at a charge of −1, by 0.35 eV in PBEsol. Its other charges were started only there, and on another site its levels may differ.", "Each charge's spin was chosen at a k-point that splits degenerate levels, and in PBEsol unless another came close there, so a higher one may be the true one. Only the nearest neighbours are listed, so longer bonds may be left out.", "The remaining notes are on the crystal's structure and ground state.", "The gap in r²SCAN is typically 20 to 30% too narrow, by our tests."], "caution": "Some of these results are doubtful; see the notes after them.", "structure": {"cell": {"a": 5.943, "b": 6.068, "c": 8.454}, "sites": [["Mg", "4c", 0.25, 0.25, 0.25], ["Sc", "4a", 0, 0, 0], ["Ga", "4e", 0, 0.25, 0.6293], ["O", "8h", 0, 0.007, 0.2468], ["O", "8i", 0.2435, 0.25, 0.0031]], "relaxed_in": "r²SCAN", "starting_structure": "a calculated one from the Alexandria database"}, "values": {"host_band_gap_eV": 4.78, "stable_charges": [1, 0, -1], "transition_levels": [{"charges": "+1/0", "above_valence_band_eV": 1.31, "below_conduction_band_eV": 3.47}, {"charges": "0/-1", "above_valence_band_eV": 2.27, "below_conduction_band_eV": 2.51}]}, "ground_state": {"method": "r²SCAN", "program": "our DFT code", "energy_above_hull_meV_per_atom": 36, "magnetic_order": "none"}, "notes_on_the_results": {"notes": ["VASP then ran HSE06 on three of the defect's structures and on the perfect cell, with the atoms held. Those are the states that were stable in r²SCAN or might become so, and the hybrid hasn't tested any other charge. The valence-band top is the perfect cell's highest level, moved by r²SCAN's step from its k-point to the true top, and the gap of 4.8 eV is HSE06's by our DFT code.", "As the Fermi level rises through the gap, the defect's charge goes from +1 to 0, then −1. (+1/0) lies 1.31 eV above the valence-band top and 3.47 eV below the conduction-band bottom. (0/−1) lies 2.27 eV above the valence-band top and 2.51 eV below the conduction-band bottom.", "Counting from the valence-band top, the study from r²SCAN's energies, in the same gap, has (+1/0) at 1.35 eV; (0/−1) at 2.27 eV.", "At a charge of −1, it has 1 Ga at 1.85 Å, 2 Sc at 2.03 Å and 1 Mg at 2.07 Å, where O had 1 Ga at 1.89 Å, 1 Mg at 2.09 Å and 2 Sc at 2.10 Å. At a charge of 0, with one unpaired electron and 79% of the atoms' spin on one N, it has 1 Ga at 1.89 Å, 2 Sc at 2.15 Å and 1 Mg at 2.19 Å, where O had 1 Ga at 1.89 Å, 1 Mg at 2.09 Å and 2 Sc at 2.10 Å. At a charge of +1, with two unpaired electrons and 79% of the atoms' spin on one N, it has 1 Ga at 1.95 Å, 1 Mg at 2.28 Å and 2 Sc at 2.34 Å, where O had 1 Ga at 1.89 Å, 1 Mg at 2.09 Å and 2 Sc at 2.10 Å.", "HSE06 often makes so wide a gap too narrow, by a few tenths of an eV or, in the widest, by over 2 eV, so levels may lie further from one edge or both than is given, and one just inside the true gap may be missed."], "on_the_method": {"known_error": "Only two deep acceptors' levels were checked, which were 0.06 and 0.13 eV deeper than measured."}}, "run_times": {"this_property": ["Our DFT code, r²SCAN single point (14 atoms, 4×4×4 k-mesh): 8 s on 4 vCPUs (Intel Xeon).", "Our DFT code, HSE06 single point with band energies (14 atoms, 45 k-points, bands at 2 k-points): 18 s on 16 vCPUs (AMD EPYC).", "Our DFT code, r²SCAN single point with band energies (14 atoms, 5×5×5 k-mesh, bands at 4 k-points): 10 s on 4 vCPUs (Intel Xeon).", "Our DFT code, r²SCAN DFPT Γ-point phonons, permittivity and Born charges with their ground state (14 atoms, 4×4×4 k-mesh, further k-points of its own for the field's response): 21 s on 16 vCPUs (AMD EPYC).", "pydefect, finite-size charge corrections, 12 runs: 1 to 2 s each on 4 vCPUs (AMD EPYC), summing to 19 s.", "Its runs, timed or not, include those on the perfect crystal, and the semilocal search for the defect's structures."]}}